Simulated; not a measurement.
{"material": "amorphous Sb₃₉Se₂₈S₁₉Te₁₄", "nominal_atomic_percent": {"S": 19.0, "Sb": 39.0, "Se": 28.0, "Te": 14.0}, "how_its_cells_were_made": "A learned potential (a NEP) cooled 6 melts of about 100 atoms (starting temperature 1200 K) at 0.7 to 2.1 K/ps, under 0.3 GPa, and another, PET-MAD, annealed them. VASP, in r²SCAN+rVV10 without spin, then relaxed each glass's atoms and volume at 0 K. The melts were cooled under a load, which was chosen to bring six trial glasses near their measured densities. So fast a quench leaves more disorder than a real glass has, and the composition may really crystallise or unmix.", "cells": 6, "density": {"method": "The volume that VASP's r²SCAN+rVV10 gave after the learned potential's quench.", "known_error": "It was about 4% under the measured density in 32 chalcogenide glasses and films.", "g_per_cm3": 5.07}, "thermal_conductivity": {"method": "Calculated by the harmonic theory of Allen and Feldman, in r²SCAN+rVV10 without spin, by our plane-wave PAW DFT code. That relaxed each cell's atoms again at its volume, to 0.003 eV/Å, and found its force constants by perturbation theory, at 300 eV and Γ. They were interpolated to 4×4×4 wavevectors, with the long-ranged forces of the Born charges. Those forces are left out in cells 1 and 3, where the filled and empty levels at that k-point, which may be a defect's, lie within 0.5 eV, and the levels there are smeared by 0.05 eV. A mode's diffusivity sums its couplings to the others by the heat flux, and we gave that sum's delta function a Gaussian's standard deviation of 0.34 to 0.35 meV, which is four spacings of the lower half of the modes. The modes have Bose–Einstein statistics, and the structure is frozen at every temperature. Anharmonicity, the long free paths of sound waves, any electrons' heat and a film's interfaces are left out.", "known_error": "It usually reads low, and it failed its check on changes. For about 35 chalcogenide glasses and films at room temperature, it gave a median of about 0.75 of the measured value, and 0.6 to 1.15 for eight in ten. Most bulk selenides read about 0.7, as did Ge₂Sb₂Te₅, the best-measured film, while one laboratory's films and two Te-rich glasses mostly read high. It followed the changes among bulk Ge–Ga–Se glasses, but among like tellurides it did worse than assuming none. Other temperatures are unchecked, and many such glasses soften or crystallise below 600 K.", "numerical_tests": "In tests on about ten chalcogenide cells, another k-point moved the value at 300 K by up to 4%, and the recommended 500 eV by about 1% at most. Leaving out the Born charges' forces lowered it by 2 to 6%. VASP's force constants, with our own sum, gave 7% more in one cell. Twice the atoms moved GeSe₂'s by −1 ± 3%.", "cautions": ["Some of these results are doubtful; see the notes after them."], "at_300_k_w_per_m_k": 0.172, "its_standard_error_over_the_cells": 0.003, "by_cell_at_300_k_w_per_m_k": {"1": 0.17, "2": 0.17, "3": 0.172, "4": 0.178, "5": 0.181, "6": 0.16}, "thermal_diffusivity_at_300_k_mm2_per_s": 0.133, "by_temperature_w_per_m_k": {"100 K": 0.155, "150 K": 0.165, "200 K": 0.169, "250 K": 0.171, "300 K": 0.172, "400 K": 0.173, "500 K": 0.174, "600 K": 0.174}, "notes_on_the_results": {"cautions": ["In cell 5, some interpolated modes away from Γ are imaginary, and are left out.", "Cell 4: It had an imaginary mode of 3.8 cm⁻¹ at Γ, and was pushed along that and relaxed again."]}}, "minimum_thermal_conductivity": {"method": "Cahill and Pohl's formula, for comparison, with the speeds of sound from Voigt's averages of VASP's r²SCAN+rVV10 elastic constants. For those a learned potential proposed how the ions follow a strain.", "known_error": "It reads high. For about 35 chalcogenides, the value at 300 K was a median 1.3 times the measured one, and 1.1 to 2.1 for eight in ten. Such cells' Young's moduli average about 14% under the measured ones, so the speeds are probably a little low.", "longitudinal_and_transverse_speeds_km_per_s": [2.36, 1.26], "at_300_k_w_per_m_k": 0.27, "at_high_temperature_w_per_m_k": 0.28}, "thermodynamics": {"method": "Our harmonic sums over the same r²SCAN+rVV10 modes of our DFT code, at constant volume.", "known_error": "They weren't checked against measurements. They leave out anharmonicity, expansion, the glass transition and the configurational entropy.", "heat_capacity_j_per_g_k": {"100 K": 0.198, "150 K": 0.229, "200 K": 0.243, "250 K": 0.251, "300 K": 0.256, "400 K": 0.26, "500 K": 0.262, "600 K": 0.264}, "vibrational_entropy_at_300_k_j_per_k_and_mole_of_atoms": 44.0, "zero_point_energy_mev_per_atom": 23.6}, "vibrations": {"method": "Our sums over the same harmonic r²SCAN+rVV10 modes and Allen–Feldman diffusivities of our DFT code, with the cells pooled. A participation ratio is 1 where all atoms share a mode's energy equally.", "known_error": "They weren't checked against measurements. In four cells of various glasses, VASP's wavenumbers agreed within about 5 cm⁻¹ (root mean square). So small a cell describes the lowest band poorly, and overstates a localised mode's participation ratio.", "columns": ["per cent of the modes", "their mean diffusivity in mm²/s", "per cent of the conductivity at 300 K", "their mean participation ratio at Γ", "per cent of the infrared intensity at Γ, by the Born charges of cells 2, 4, 5 and 6"], "by_wavenumber_per_cm": {"0 to 20": [2.7, 0.516, 11.0, 0.37, 0.5], "20 to 40": [9.6, 0.303, 22.9, 0.46, 2.3], "40 to 60": [12.6, 0.211, 20.9, 0.44, 4.0], "60 to 80": [12.2, 0.154, 14.6, 0.43, 5.4], "80 to 100": [10.3, 0.121, 9.7, 0.36, 7.1], "100 to 120": [7.8, 0.09, 5.4, 0.3, 7.0], "120 to 140": [6.3, 0.064, 3.1, 0.19, 10.1], "140 to 160": [6.2, 0.059, 2.7, 0.17, 10.2], "160 to 180": [6.9, 0.069, 3.5, 0.19, 10.3], "180 to 200": [5.7, 0.057, 2.4, 0.17, 7.2], "200 to 220": [6.4, 0.043, 2.0, 0.13, 6.3], "220 to 240": [1.6, 0.023, 0.3, 0.06, 2.8], "240 to 260": [1.2, 0.017, 0.1, 0.03, 3.6], "260 to 280": [2.6, 0.021, 0.4, 0.04, 8.0], "280 to 300": [3.2, 0.026, 0.6, 0.06, 7.7], "300 to 320": [2.9, 0.018, 0.3, 0.04, 4.6], "320 to 340": [1.7, 0.011, 0.1, 0.03, 2.6], "340 to 360": [0.1, 0.004, 0.0, 0.02, 0.1]}}, "notes_on_the_results": {"remarks": ["3 of the 6 melts showed Bragg peaks at first, and ended amorphous only when cooled again, faster."]}, "run_times": ["r²SCAN+rVV10 relaxation, perturbation theory and Allen–Feldman sums in our DFT code, 2 runs (99 atoms): 891 to 965 s each on 16 vCPUs (AMD EPYC).", "r²SCAN+rVV10 relaxation, perturbation theory with a field and Allen–Feldman sums in our DFT code, 4 runs (99 to 101 atoms): 1,037 to 2,476 s each on 16 vCPUs (AMD EPYC)."]}